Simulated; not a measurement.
{"property": "hyperfine couplings of a paramagnetic defect, as ESR and ENDOR would see them", "host": "α-Al₂O₃", "formula": "Al2O3", "defect": "Cl on a site of O next to Ge on a site of Al", "symbol": "Cl_O–Ge_Al", "charge": 1, "spin_S": "1/2", "method": "Every coupling is calculated by DFT, and not measured, in the plane-wave PAW program VASP 6.6.1 (a patched build), with the tensors as in Szász, Hornos, Marsman and Gali (Phys. Rev. B 88, 075202). Each is under its method's name: the screened hybrid HSE06; DD-PBE0, an unscreened hybrid with a share of 1/ε∞ = 0.322 of exact exchange (with ε∞ from r²SCAN in our DFT code); the meta-GGA r²SCAN; or the GGA PBEsol. With less exact exchange a trapped carrier tends to spread further. The cell has 190 sites, on r²SCAN's lattice from our DFT code, with the Γ point alone, a cutoff of 400 eV and the PAW files Al_GW, Cl_GW, Ge_d_GW and O. The starting structure and the spin came from an earlier search over sites, shapes and spins, in r²SCAN and HSE06 in our DFT code. HSE06 relaxed it at that spin, aiming at forces under 0.05 eV/Å. Each method was then made self-consistent at that one structure and spin, from HSE06's orbitals. The contact term includes VASP's perturbative term for the core's polarisation at O, which VASP finds with a GGA's potential in every method. It leaves out the frozen core's polarisation at Al, Cl and Ge. The calculation is scalar-relativistic, with no spin–orbit coupling, and so has no g shift and no orbital term. It has no vibrations either. Nuclear spins, moments and abundances are from EasySpin's table, after Stone (IAEA INDC(NDS)-0658 and 0650).", "lab_check": "For nuclei other than transition-metal guests' own, the method passed its check against 73 measured couplings of 45 centres: HSE06's median error in a coupling's size was 7%, with 65 within 30%. DD-PBE0's was 7%, r²SCAN's 10% and PBEsol's 19%. HSE06's median error in 16 measured quadrupole couplings' sizes was 8%, and 58 of 71 centres had the point group of their source's model. Signs weren't checked, and many of the measured values were read from abstracts or from others' tables. Another 8 measured centres have no finished calculation.", "known_error": "In tests in HSE06 on a few centres, the largest coupling of the atom with the most spin changed by up to 7% in a cell twice as large (5 centres, in SiC, AlN, Si₃N₄ and HfO₂), by up to 3% with a higher cutoff and finer grids (9 centres), and by under 1% when relaxed further (10). In the first two of those tests, weaker couplings changed by up to 11% and 6%. All of those were at the Γ point. For five more centres in smaller cells of InGaZnO₄, In₂O₃ and ZnO, three of them at a mean-value point, the higher cutoff and finer grids changed none by over 4%. In narrower gaps the spin reaches further, and the errors are larger: for Se⁺ in Si, in PBEsol, 512 sites on a mesh changed the nearest Si's coupling by about 20%, and a weaker one by over a factor of two. Each PAW file was tested on a few small radicals or free ions, against all-electron X2C in PySCF in the same functional, with the coupling's operator by our own code. Each isotope below has VASP's error in a for the worst test with s-like spin, and for the worst with pure p or d spin, whose a comes from polarisation alone, where there was such a test. Those errors are percentages of the all-electron HSE06 value, and a positive one lies on the side away from zero. With p or d spin, much of r²SCAN's and PBEsol's difference from HSE06 in a is this error in the core's treatment, so b and the atoms' spins compare the functionals more fairly. The field gradients weren't tested in that way. Quadrupole couplings of B, Zn, Ga, Ge and In may be somewhat off. Searching 61 defects again, with three times the random moves, found a lower state at 7 of their 183 stable charges (4%).", "definitions": "Couplings are for H = S·A·I, with the state's whole spin S, and include the sign of the isotope's magnetic moment. The isotropic part a is the contact term. The axial part b is half of the dipolar principal value of largest size, so an axial tensor has a + 2b along its axis and a − b across it. At g = 2, 28.0 MHz splits a line by 1 mT. Vzz is the electric field gradient's principal value of largest size, and η is |Vxx − Vyy|/|Vzz|. In the methods other than HSE06, b and Vzz are from the principal values whose axes lie nearest to HSE06's. An atom's spin is the net spin, in electrons, of all the space that is nearer to it than to any other atom, so a vacancy's is shared among its neighbours. The parts by angular momentum are those within its PAW sphere, which misses much of a diffuse orbital and can take in some of a neighbour's. Places are in Å from the defect's middle. They and the axes are in the Cartesian frame of the primitive cell below. A small v is a vacancy.", "notes": ["In the search this charge was never the lowest, at any Fermi level in the gap, so it would be seen only out of equilibrium, as after light or irradiation.", "The quadrupole coupling of Al may be somewhat too small, through its PAW file."], "structure_in_HSE06": {"in_words": "One Cl lies on a 4-fold site of O, with 3 Al at 2.12 to 2.25 Å, 1 Ge at 2.38 Å and 6 O at 2.67 to 2.74 Å. One Ge lies on a 6-fold site of Al, with 5 O at 1.83 to 2.21 Å and 1 Cl at 2.38 Å. Those two atoms are 2.38 Å apart.", "atoms_as_element_x_y_z_spin": ["Cl 0.43 -0.76 -0.81 0.07", "Ge -0.43 0.76 0.81 0.39", "O -1.24 2.27 1.44 0.11", "O -1.38 -0.83 1.43 0.12", "O 1.44 0.51 1.47 0.13", "Al -0.53 -2.38 -1.78 0.00", "Al 2.30 -0.78 0.25 0.00", "O 0.31 1.98 -0.84 0.07", "O -1.90 0.64 -0.84 0.05", "Al -0.50 0.74 -2.21 0.00"]}, "spin_on_all_atoms_by_element": {"HSE06": {"Al": 0.02, "Cl": 0.07, "Ge": 0.39, "O": 0.53}, "DD-PBE0": {"Al": 0.02, "Cl": 0.07, "Ge": 0.39, "O": 0.53}, "r²SCAN": {"Al": 0.02, "Cl": 0.07, "Ge": 0.39, "O": 0.53}, "PBEsol": {"Al": 0.03, "Cl": 0.07, "Ge": 0.36, "O": 0.54}}, "isotopes": {"⁷³Ge": {"I": "9/2", "γ/2π_MHz/T": -1.49, "Q_barn": -0.19, "natural_abundance_percent": 7.73, "tests_on_radicals": {"with s-like spin": {"all_electron_a_in_HSE06_MHz": -209, "VASP's_error_percent": {"HSE06": -3, "r²SCAN": -4, "PBEsol": 0}}, "with pure p spin": {"all_electron_a_in_HSE06_MHz": -60.2, "VASP's_error_percent": {"HSE06": -12, "r²SCAN": -18, "PBEsol": 1}}, "VASP's_error_in_b_in_HSE06_percent": -1}}, "³⁵Cl": {"I": "3/2", "γ/2π_MHz/T": 4.177, "Q_barn": -0.0817, "natural_abundance_percent": 75.78, "tests_on_radicals": {"with s-like spin": {"all_electron_a_in_HSE06_MHz": 75.1, "VASP's_error_percent": {"HSE06": 2, "r²SCAN": -10, "PBEsol": 9}}, "with pure p spin": {"all_electron_a_in_HSE06_MHz": -17.0, "VASP's_error_percent": {"HSE06": -28, "r²SCAN": 82, "PBEsol": -97}}, "VASP's_error_in_b_in_HSE06_percent": 0}}, "¹⁷O": {"I": "5/2", "γ/2π_MHz/T": -5.774, "Q_barn": -0.0256, "natural_abundance_percent": 0.038, "tests_on_radicals": {"with s-like spin": {"all_electron_a_in_HSE06_MHz": -275, "VASP's_error_percent": {"HSE06": 3, "r²SCAN": 15, "PBEsol": 6}}, "with pure p spin": {"all_electron_a_in_HSE06_MHz": -58.8, "VASP's_error_percent": {"HSE06": 5, "r²SCAN": 69, "PBEsol": 19}}, "VASP's_error_in_b_in_HSE06_percent": 2}}, "²⁷Al": {"I": "5/2", "γ/2π_MHz/T": 11.103, "Q_barn": 0.1466, "natural_abundance_percent": 100.0, "tests_on_radicals": {"with s-like spin": {"all_electron_a_in_HSE06_MHz": 640, "VASP's_error_percent": {"HSE06": -1, "r²SCAN": -5, "PBEsol": 0}}, "with pure p spin": {"all_electron_a_in_HSE06_MHz": -118, "VASP's_error_percent": {"HSE06": 4, "r²SCAN": 11, "PBEsol": -4}}, "VASP's_error_in_b_in_HSE06_percent": 0}}}, "about_the_shells": "No symmetry was imposed on the runs. The approximate point group has those of the crystal's operations that keep the nearby atoms within 0.07 Å (0.2 Å in a flexible network, if its bonds match), and the main spins and their couplings within 15%, in HSE06 or on a mesh if one was run. Spins and tensors are averaged over it, since the supercell and its k-point often have less symmetry than the defect. Where they split like nuclei by more than that, the group found is too low. A shell is the nuclei of one element that lie about as far from the defect's middle and whose principal values match within about 5% of the largest, by symmetry or by chance. Its values are their mean, and its place, neighbours and axis are those of one of them. Only the defect's own atoms, those with the most spin and the most strongly coupled are given, and none that lies nearly as close to the defect's image in the next cell. The values are for one frozen structure, whose spin can be gathered on fewer atoms than ESR finds. A real centre that hops or tunnels between like distortions shows their average, and one on another of the host's sites may differ.", "approximate_point_group": "C1", "shells": [{"nucleus": "⁷³Ge", "count": 1, "role": "the defect's own and the one with the most spin in HSE06", "place_Å": "-0.43 0.76 0.81", "neighbours": "5 O at 1.83 to 2.21 Å and 1 Cl at 2.38 Å", "spin_on_each_atom": {"HSE06": 0.388, "DD-PBE0": 0.391, "r²SCAN": 0.387, "PBEsol": 0.361}, "spin_in_its_sphere_in_HSE06": {"s": 0.398, "p": 0.011, "d": 0.001}, "isotropic_a_MHz": {"HSE06": -1516, "DD-PBE0": -1556, "r²SCAN": -1472, "PBEsol": -1368}, "axial_b_MHz": {"HSE06": -2.1, "DD-PBE0": -2.22, "r²SCAN": -2.19, "PBEsol": -1.63}, "principal_values_in_HSE06_MHz": [-1520, -1514, -1513], "quadrupole_coupling_eQVzz/h_MHz": {"HSE06": 36.7, "DD-PBE0": 37.6, "r²SCAN": 34.7, "PBEsol": 33.6}, "η_in_HSE06": 0.83}, {"nucleus": "³⁵Cl", "count": 1, "role": "the defect's own", "place_Å": "0.43 -0.76 -0.81", "from_the_nearest_atom_with_the_most_spin_Å": 2.38, "neighbours": "3 Al at 2.12 to 2.25 Å and 1 Ge at 2.38 Å", "spin_on_each_atom": {"HSE06": 0.067, "DD-PBE0": 0.067, "r²SCAN": 0.067, "PBEsol": 0.068}, "spin_in_its_sphere_in_HSE06": {"s": 0.005, "p": 0.036, "d": 0.012}, "isotropic_a_MHz": {"HSE06": 38.6, "DD-PBE0": 40.4, "r²SCAN": 39.4, "PBEsol": 32.2}, "axial_b_MHz": {"HSE06": 10.2, "DD-PBE0": 10.3, "r²SCAN": 9.94, "PBEsol": 10.3}, "principal_values_in_HSE06_MHz": [59.0, 28.5, 28.2], "axis_of_b_in_HSE06": "-0.48 0.47 0.75", "quadrupole_coupling_eQVzz/h_MHz": {"HSE06": 13.6, "DD-PBE0": 13.6, "r²SCAN": 13.1, "PBEsol": 13.2}, "η_in_HSE06": 0.76}, {"nucleus": "¹⁷O", "count": 1, "place_Å": "1.44 0.51 1.47", "from_the_nearest_atom_with_the_most_spin_Å": 2.01, "neighbours": "3 Al at 1.83 to 1.97 Å and 1 Ge at 2.01 Å", "spin_on_each_atom": {"HSE06": 0.13, "DD-PBE0": 0.132, "r²SCAN": 0.131, "PBEsol": 0.128}, "spin_in_its_sphere_in_HSE06": {"s": 0.015, "p": 0.104}, "isotropic_a_MHz": {"HSE06": -130, "DD-PBE0": -135, "r²SCAN": -133, "PBEsol": -114}, "core's_part_of_a_in_HSE06_MHz": 16.4, "axial_b_MHz": {"HSE06": -21.9, "DD-PBE0": -22.3, "r²SCAN": -22.0, "PBEsol": -20.5}, "principal_values_in_HSE06_MHz": [-174, -108, -108], "axis_of_b_in_HSE06": "0.96 -0.13 0.23", "quadrupole_coupling_eQVzz/h_MHz": {"HSE06": 2.52, "DD-PBE0": 2.51, "r²SCAN": 2.47, "PBEsol": 2.42}, "η_in_HSE06": 0.86}, {"nucleus": "¹⁷O", "count": 1, "place_Å": "-1.38 -0.83 1.43", "from_the_nearest_atom_with_the_most_spin_Å": 1.95, "neighbours": "3 Al at 1.86 to 1.98 Å and 1 Ge at 1.95 Å", "spin_on_each_atom": {"HSE06": 0.116, "DD-PBE0": 0.117, "r²SCAN": 0.116, "PBEsol": 0.115}, "spin_in_its_sphere_in_HSE06": {"s": 0.013, "p": 0.094}, "isotropic_a_MHz": {"HSE06": -113, "DD-PBE0": -116, "r²SCAN": -114, "PBEsol": -101}, "core's_part_of_a_in_HSE06_MHz": 14.9, "axial_b_MHz": {"HSE06": -19.8, "DD-PBE0": -20.1, "r²SCAN": -19.8, "PBEsol": -18.7}, "principal_values_in_HSE06_MHz": [-152, -92.8, -92.7], "axis_of_b_in_HSE06": "0.54 0.82 -0.20", "quadrupole_coupling_eQVzz/h_MHz": {"HSE06": 2.61, "DD-PBE0": 2.61, "r²SCAN": 2.56, "PBEsol": 2.49}, "η_in_HSE06": 0.92}, {"nucleus": "¹⁷O", "count": 1, "place_Å": "-1.24 2.27 1.44", "from_the_nearest_atom_with_the_most_spin_Å": 1.83, "neighbours": "1 Ge at 1.83 Å and 3 Al at 1.85 to 2.02 Å", "spin_on_each_atom": {"HSE06": 0.108, "DD-PBE0": 0.108, "r²SCAN": 0.106, "PBEsol": 0.108}, "spin_in_its_sphere_in_HSE06": {"s": 0.012, "p": 0.088}, "isotropic_a_MHz": {"HSE06": -110, "DD-PBE0": -113, "r²SCAN": -109, "PBEsol": -101}, "core's_part_of_a_in_HSE06_MHz": 14.2, "axial_b_MHz": {"HSE06": -19.3, "DD-PBE0": -19.5, "r²SCAN": -18.9, "PBEsol": -18.3}, "principal_values_in_HSE06_MHz": [-148, -90.5, -90.3], "axis_of_b_in_HSE06": "-0.46 0.86 0.23", "quadrupole_coupling_eQVzz/h_MHz": {"HSE06": -2.82, "DD-PBE0": -2.84, "r²SCAN": -2.8, "PBEsol": -2.68}, "η_in_HSE06": 0.96}, {"nucleus": "¹⁷O", "count": 1, "place_Å": "0.31 1.98 -0.84", "from_the_nearest_atom_with_the_most_spin_Å": 2.18, "neighbours": "3 Al at 1.85 to 2.01 Å and 1 Ge at 2.18 Å", "spin_on_each_atom": {"HSE06": 0.073, "DD-PBE0": 0.073, "r²SCAN": 0.073, "PBEsol": 0.075}, "spin_in_its_sphere_in_HSE06": {"s": 0.006, "p": 0.057}, "isotropic_a_MHz": {"HSE06": -52.4, "DD-PBE0": -54.5, "r²SCAN": -55.5, "PBEsol": -45.1}, "core's_part_of_a_in_HSE06_MHz": 9.25, "axial_b_MHz": {"HSE06": -12.1, "DD-PBE0": -12.2, "r²SCAN": -12.2, "PBEsol": -11.8}, "principal_values_in_HSE06_MHz": [-76.6, -40.4, -40.3], "axis_of_b_in_HSE06": "-0.16 -0.54 0.83", "quadrupole_coupling_eQVzz/h_MHz": {"HSE06": -1.91, "DD-PBE0": -1.92, "r²SCAN": -1.82, "PBEsol": -1.76}, "η_in_HSE06": 0.96}, {"nucleus": "¹⁷O", "count": 1, "place_Å": "-1.90 0.64 -0.84", "from_the_nearest_atom_with_the_most_spin_Å": 2.21, "neighbours": "3 Al at 1.86 to 1.97 Å and 1 Ge at 2.21 Å", "spin_on_each_atom": {"HSE06": 0.051, "DD-PBE0": 0.051, "r²SCAN": 0.051, "PBEsol": 0.054}, "spin_in_its_sphere_in_HSE06": {"s": 0.004, "p": 0.039}, "isotropic_a_MHz": {"HSE06": -33.4, "DD-PBE0": -34.5, "r²SCAN": -35.6, "PBEsol": -29.4}, "core's_part_of_a_in_HSE06_MHz": 6.42, "axial_b_MHz": {"HSE06": -8.44, "DD-PBE0": -8.45, "r²SCAN": -8.47, "PBEsol": -8.5}, "principal_values_in_HSE06_MHz": [-50.3, -25.1, -24.9], "axis_of_b_in_HSE06": "0.54 0.21 0.82", "quadrupole_coupling_eQVzz/h_MHz": {"HSE06": -2.05, "DD-PBE0": -2.06, "r²SCAN": -1.95, "PBEsol": -1.89}, "η_in_HSE06": 0.97}, {"nucleus": "²⁷Al", "count": 1, "place_Å": "-0.53 -2.38 -1.78", "from_the_nearest_atom_with_the_most_spin_Å": 4.07, "neighbours": "5 O at 1.77 to 2.02 Å and 1 Cl at 2.12 Å", "spin_on_each_atom": {"HSE06": 0.004, "DD-PBE0": 0.004, "r²SCAN": 0.004, "PBEsol": 0.004}, "spin_in_its_sphere_in_HSE06": {"s": 0.001, "p": 0.001, "d": 0.001}, "isotropic_a_MHz": {"HSE06": 5.4, "DD-PBE0": 5.23, "r²SCAN": 5.24, "PBEsol": 6.23}, "axial_b_MHz": {"HSE06": 0.59, "DD-PBE0": 0.59, "r²SCAN": 0.57, "PBEsol": 0.56}, "principal_values_in_HSE06_MHz": [6.58, 4.92, 4.7], "axis_of_b_in_HSE06": "0.58 0.75 0.33", "quadrupole_coupling_eQVzz/h_MHz": {"HSE06": -5.34, "DD-PBE0": -5.37, "r²SCAN": -5.2, "PBEsol": -5.22}, "η_in_HSE06": 0.87}], "agreement_between_methods": {"about": "Each is against HSE06. The overlap is 1 − Σ|s − s′|/Σ(|s| + |s′|) over all atoms, and is 1 where their spins are the same. The counts and the mean are over the shells above that have a principal value of 5 MHz or more in HSE06, and the mean is of the changes' sizes, in the principal value whose axis lies nearest to that of HSE06's largest.", "DD-PBE0": {"overlap_of_the_atoms'_spins": 0.99, "shells_with_the_same_sign_of_a": "8 of 8", "same_strongest_shell": true, "mean_change_in_the_largest_principal_value_percent": 3}, "r²SCAN": {"overlap_of_the_atoms'_spins": 0.99, "shells_with_the_same_sign_of_a": "8 of 8", "same_strongest_shell": true, "mean_change_in_the_largest_principal_value_percent": 2}, "PBEsol": {"overlap_of_the_atoms'_spins": 0.97, "shells_with_the_same_sign_of_a": "8 of 8", "same_strongest_shell": true, "mean_change_in_the_largest_principal_value_percent": 10}}, "host_crystal": {"space_group": "R-3c", "primitive_cell_Å": ["-4.7596 0.0000 0.0000", "2.3798 -4.1219 0.0000", "-2.3798 1.3740 4.3321"], "supercell_matrix": [[-2, -3, -1], [0, 2, -1], [3, 0, -1]], "nearest_image_Å": 12.7}, "run_times": ["a rough start in PBEsol or PBEsol+U, an HSE06 relaxation, and the couplings in HSE06 and then in the three other methods, in VASP (190 atoms): 3,481 s on 16 vCPUs (AMD EPYC)."]}